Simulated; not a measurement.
{"formula": "CsHSO4", "space_group": "P2_1/c", "property": "effective masses", "method": {"name": "r²SCAN without spin–orbit coupling or phonons, as the bare bands' conductivity masses, averaged over each edge's carriers at 300 K", "program": "The DFT code and BoltzTraP2 26.3.1", "known_error": "We have no test on bands as narrow as its holes', whose masses depend strongly on the functional, and whose real carriers often hop as small polarons, while in our tests the electrons' masses of 12 semiconductors were 8% off HSE06's."}, "notes": ["A carrier's mass is the harmonic mean over directions.", "The distance to the next band is the least at one k-point, among the states within 0.1 eV of the edge.", "A density-of-states mass gives the effective density of states at 300 K, and can lie under the conductivity mass where a band isn't parabolic.", "Values are capped at 50 mₑ. A heavier mass is only rough, and the interpolation's noise can make it far too light.", "The remaining notes are on the crystal's structure and ground state.", "The gap in r²SCAN is typically 20 to 30% too narrow, by our tests."], "caution": "Some of these results are doubtful; see the notes after them.", "values": {"electron_mass_mₑ": 0.5, "electron_masses_by_direction_mₑ": {"at 20° from [101]": 0.49, "along b": 0.5, "along [10−1]": 0.52}, "electron_density_of_states_mass_mₑ": 0.5, "effective_density_of_conduction_states_at_300_K_per_cm3": 8.8e+18, "conduction_bottom_at": "Γ", "distance_to_the_next_conduction_band_eV": 1.35, "hole_mass_mₑ": 39, "hole_masses_by_direction_mₑ": {"at 8° from c": 24, "along b": "over 50", "at 8° from the normal to the bc plane": "over 50"}, "hole_density_of_states_mass_mₑ": 20, "effective_density_of_valence_states_at_300_K_per_cm3": 2.3e+21, "valence_top_at": "Γ", "distance_to_the_next_valence_band_eV": 0.0}, "structure": {"cell": {"a": 8.195, "b": 5.792, "c": 11.084, "beta": 119.07}, "sites": [["Cs", "4e", 0.2143, 0.2417, 0.3464], ["H", "4e", 0.5335, 0.0096, 0.7832], ["S", "4e", 0.2555, 0.7336, 0.1019], ["O", "4e", 0.1083, 0.7376, 0.96], ["O", "4e", 0.1965, 0.7463, 0.206], ["O", "4e", 0.3717, 0.5388, 0.6167], ["O", "4e", 0.3869, 0.5397, 0.1292]], "relaxed_in": "r²SCAN", "starting_structure": "a measured one from the Crystallography Open Database"}, "ground_state": {"method": "r²SCAN", "program": "dft", "energy_above_hull_meV_per_atom": 0, "magnetic_order": "none"}, "notes_on_the_results": {"notes": ["Holes, whose edge lies at Γ: 23.7 mₑ at 8° from c, 53 along b and 63 at 8° from the normal to the bc plane, with a harmonic mean of 39.1. Their density-of-states mass, with all bands and valleys, is 20.3 mₑ. At the edge's own wavevector, the next band lies 0.06 eV lower. Among the states within 0.1 eV of the edge, that vertical distance falls to zero.", "A check of the slopes at some points suggests that the interpolation makes the holes about 8% too heavy."]}, "run_times": {"this_property": ["r²SCAN single point with band energies, 5 runs (28 atoms, 24 k-points): from 10 s (bands at 39 k-points) to 41 s (bands at 320 k-points) on 16 vCPUs (AMD EPYC), summing to 1.9 min.", "r²SCAN single point with band energies (28 atoms, 24 k-points, bands at 1 k-point): 14 s on 4 vCPUs (AMD EPYC).", "BoltzTraP2, band interpolation and Boltzmann transport (28 atoms, 9 bands, 217 irreducible k-points): 5 s on 4 vCPUs (AMD EPYC).", "Together these used 32 vCPU-minutes."]}}